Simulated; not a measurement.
{"formula": "Sr2LaWO6", "space_group": "P-1", "property": "relaxed structure and formation energy", "method": {"name": "r²SCAN+U (U = 3 eV on W)", "program": "dft", "known_error": "On oxides and halides with a U in our tests, it missed measured formation enthalpies by 0.03 eV per atom and volumes by 1% on average. Its competing phases and elements may have used any of our builds. Put on one zero, their energies agreed within 0.13 meV per atom in nine of ten, but about one magnetic run in fifty ended in another state."}, "notes": ["The values with spin–orbit coupling rest on a further run, with no atom moved and the spins started along c. All the others leave it out.", "The hull is built from a list of measured and predicted phases of these elements, in the same method. Most of those were relaxed by a learned potential and then loosely by DFT, which in a few left the potential's cell as it was.", "The energies of the metals with a U, and of O₂, F₂ and Cl₂, each have a shift that is fitted to measured formation enthalpies.", "A label such as Sr1 counts that element's sites, in the structure's order.", "The formation energy is relative to fcc Sr (ferromagnetic in r²SCAN, unlike the real metal; the moments lower that metal by about 8 meV per Sr atom), double hcp La, W's fitted energy and O₂'s fitted energy.", "Our list of phases has no other structure of this formula, so none was compared.", "Its gap is called direct or indirect in the zone of the magnetic cell, which is twice as large as the crystal's primitive cell and folds its bands.", "The formation energy isn't corrected for spin–orbit coupling.", "The gap in r²SCAN+U may be too narrow, but a U on Mo or W can also open a gap in a crystal that is really a metal.", "The magnetic orders were compared without spin–orbit coupling, which is strong on W, and can change which is lowest.", "r²SCAN+U can choose the wrong magnetic order, or give one to a crystal that really has none."], "caution": "Some of these results are doubtful; see the notes after them.", "structure": {"cell": {"a": 5.881, "b": 6.056, "c": 8.432, "alpha": 90.45, "beta": 90.82, "gamma": 89.92}, "sites": [["Sr", "2i", 0.011, 0.5451, 0.7623], ["Sr", "2i", 0.4854, 0.055, 0.7606], ["La", "1a", 0, 0, 0], ["La", "1h", 0.5, 0.5, 0.5], ["W", "1b", 0, 0, 0.5], ["W", "1e", 0.5, 0.5, 0], ["O", "2i", 0.1, 0.0364, 0.2844], ["O", "2i", 0.169, 0.264, 0.5606], ["O", "2i", 0.2141, 0.3154, 0.9589], ["O", "2i", 0.265, 0.8239, 0.5506], ["O", "2i", 0.3231, 0.7795, 0.9481], ["O", "2i", 0.4016, 0.5396, 0.2362]], "relaxed_in": "r²SCAN+U (U = 3 eV on W)", "before_relaxation": {"source": "a calculated one from the Alexandria database", "space_group": "P-1", "cell": {"a": 5.94, "b": 6.112, "c": 8.542, "alpha": 90.24, "beta": 90.59, "gamma": 90.03}, "sites": [["Sr", "2i", 0.0078, 0.5428, 0.7618], ["Sr", "2i", 0.4865, 0.0527, 0.7589], ["La", "1a", 0, 0, 0], ["La", "1h", 0.5, 0.5, 0.5], ["W", "1b", 0, 0, 0.5], ["W", "1e", 0.5, 0.5, 0], ["O", "2i", 0.0991, 0.038, 0.2824], ["O", "2i", 0.1696, 0.2664, 0.5597], ["O", "2i", 0.2131, 0.3145, 0.9571], ["O", "2i", 0.2676, 0.8236, 0.5496], ["O", "2i", 0.3199, 0.7825, 0.9475], ["O", "2i", 0.4021, 0.5421, 0.2401]]}}, "values": {"formation_energy_eV_per_atom": -3.035, "energy_above_hull_meV_per_atom": 84, "band_gap_eV": 0.77, "gap_is_direct": false, "least_direct_gap_eV": 0.82, "density_g_per_cm3": 6.57, "volume_Å3_per_atom": 15.01, "magnetic_order": "antiferromagnetic", "kind_of_order_is_decided_in_this_method": true, "net_moment_μB_per_formula_unit": 0.0, "band_gap_with_spin_orbit_eV": 0.64, "dimensions_of_bonding": 3, "is_polar": false, "nearest_neighbours_Å": {"W–O": 1.93, "La–O": 2.3, "Sr–O": 2.47}, "neighbours": {"Sr1 and Sr2": "8 O at 2.47 to 3.14 Å [1 more O at 3.49 to 3.50 Å]", "La1 and La2": "6 O at 2.30 to 2.48 Å [LaO₆ octahedron, angles 86 to 94°]", "W1": "6 O (4 at 1.93 and 2 at 1.94 Å) [WO₆ octahedron]", "W2": "6 O (2 at 2.03, 2 at 2.04 and 2 at 2.09 Å) [WO₆ octahedron]", "O1 and O6": "1 W at 1.93 to 2.09 Å, 1 La at 2.30 to 2.47 Å and 2 Sr at 2.48 to 2.65 Å", "O2 and O5": "1 W at 1.94 to 2.03 Å, 1 La at 2.36 to 2.48 Å and 3 Sr at 2.51 to 3.14 Å", "O3 and O4": "1 W at 1.93 to 2.04 Å, 1 La at 2.32 to 2.44 Å and 3 Sr (1 at 2.47 to 2.58 and 2 at 2.80 to 3.12 Å)"}, "shortest_distances_of_other_pairs_Å": {"Sr–W": 3.35, "Sr–La": 3.4}, "lowest_mixture_of_other_formulas": [{"formula": "Sr3WO6", "space_group": "Cc", "share_of_atoms": 0.583, "formation_energy_eV_per_atom": -2.989, "structure_is_from": "the Materials Project"}, {"formula": "SrLa2WO7", "space_group": "P2_1/c", "share_of_atoms": 0.275, "formation_energy_eV_per_atom": -3.29, "structure_is_from": "the Materials Project"}, {"formula": "La2O3", "space_group": "P-3m1", "share_of_atoms": 0.125, "formation_energy_eV_per_atom": -3.771, "structure_is_from": "the Materials Project"}, {"formula": "W", "share_of_atoms": 0.017}], "energy_above_that_mixture_meV_per_atom": 84}, "notes_on_the_results": {"notes": ["DFT reaches this structure both by itself and after a learned potential has taken the relaxation's first steps. No distortion of lower symmetry was looked for, except any that an order of spins or orbitals brings, so the crystal may be unstable against one.", "Through its 8 O, each Sr shares faces with 1 La and 1 W, edges with 4 Sr, 2 La and 2 W, and corners with 6 Sr, 1 La and 1 W. Through its 6 O, each La shares faces with 2 Sr, edges with 4 Sr, and corners with 2 Sr and 6 W. Through its 6 O, each W shares faces with 2 Sr, edges with 4 Sr, and corners with 2 Sr and 6 La.", "The lowest calculated mixture of competing phases rests on the fitted energy of W, with which that metal's compounds are usually off by 0.1 eV for each of its atoms, and seldom by over 0.3. Alloys and other metal-rich compounds of W are left out in r²SCAN+U, and one of them might lower the mixture.", "Occupations of the d shells' natural orbitals, out of 1 for each spin, with U = 3 eV on W: W1, 0.40 × 2, 0.34 × 2, 0.32 in both spins; W2, majority 0.96, 0.95, 0.35, 0.33, 0.23 and minority 0.32, 0.31, 0.20, 0.17, 0.16.", "The electrons with a U may settle in several states, and this is the lowest that a search found in this cell.", "Its band edges weren't searched for again with spin–orbit coupling, so its gap with that may be too wide."]}, "run_times": {"relaxation_and_ground_state": ["The learned potential PET-MAD, first guess at the structure, which DFT may not use (20 atoms): 16 s on 4 vCPUs (AMD EPYC).", "r²SCAN+U single point, 20 runs: from 8 s (20 atoms, 64 k-points, light settings) to 58 s (40 atoms, 72 k-points, spin-polarised) on 16 vCPUs (AMD EPYC), summing to 8.9 min.", "r²SCAN+U search for the lowest filling of the orbitals, 2 runs (20 atoms, 8 k-points, spin-polarised, light settings): 2.4 to 2.8 min each on 4 vCPUs (AMD EPYC).", "r²SCAN+U search for the lowest filling of the orbitals (40 atoms, 8 k-points, spin-polarised, light settings): 33 s on 16 vCPUs (Intel Xeon).", "r²SCAN+U relaxation, 2 runs (20 atoms, spin-polarised): 37 s (36 k-points, 8 steps) and 39 s (64 k-points, 9 steps) on 16 vCPUs (AMD EPYC).", "r²SCAN+U single point with band energies, 3 runs (40 atoms, spin-polarised): from 25 s (24 k-points, bands at 13 k-points) to 2.8 min (72 k-points, bands at 155 k-points) on 16 vCPUs (AMD EPYC), summing to 4.8 min.", "r²SCAN+U+SOC single point with band energies (40 atoms, 24 k-points, bands at 13 k-points): 2.6 min on 16 vCPUs (AMD EPYC).", "Together these used 5.2 vCPU-hours."]}}